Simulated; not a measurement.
{"material": "amorphous Nb₄₇Ti₃₄Te₁₉ oxide", "family": "optical oxide films and glasses", "design": {"base": "Nb", "second": "Ti", "second_percent": 34, "third": "Te", "third_percent": 19, "fourth": null, "fourth_percent": 0}, "nominal_atomic_percent": {"Nb": 14.53, "O": 69.09, "Te": 5.87, "Ti": 10.51}, "method": "One cell of this glass, which learned potentials quenched from the melt and DFT then relaxed. One cell's values scatter about the glass's. Springs kept the hot anions from pairing. So fast a quench leaves more disorder than a real glass has, and the composition may really crystallise or unmix. VASP then calculated the cells in r²SCAN+rVV10 at one k-point, without spin. A cell counts as relaxed if no force is over 0.15 eV/Å. A learned potential proposes how the ions follow a strain or a field, and directions in which it slides are pinned. That can leave one cell's modulus a fifth too high. The moduli are Voigt's averages, an upper bound. Neighbours are counted within 1.32 times the cation's usual distance to its three nearest anions, and their means are over the cations. The mean bond length averages each kind of bond's median. The formation energy is from the elements' crystals and molecules, whose runs had their own cutoff and k-meshes, with no correction. The electrons' responses are plain r²SCAN's. The spectrum is of independent electrons on a finer mesh, with the empty bands raised by HSE06's shift. Tauc's line is fitted where α is 30,000 to 200,000 per cm, and no gap is given where it ends well below the cells' lowest transitions. The index is at 633 nm, from ε∞ in a finite field, with that spectrum's dispersion.", "check_against_measurements": {"summary": "Against measurements on dense films and bulk glasses of oxides and oxynitrides, this method's mean error, and its root-mean-square error in a change, were: density 1% low and 5% (45 cases); Young's modulus 18% low and 21% (29 cases); index 1% high and 3% (34 cases); dielectric constant κ 3% low and 37% (76 cases); Tauc gap 13% low and 23% (31 cases, and 1 with no value). Over amorphous materials of all sorts, they were 1% high and 2% for 50 bond lengths, and 1% high and 13% for 53 coordination numbers. No formation energy or thermal conductivity was compared.", "properties": {"density": {"bar": "met", "least_change_taken_as_resolved": "12%"}, "Young's modulus": {"bar": "missed, with an error in a change of 21% (23% among films), against a bar of 11% and 64% for predicting no change", "least_change_taken_as_resolved": "26%"}, "refractive index": {"bar": "missed, with an error in a change of 4.1% among films, against a bar of 3.5% and 19% for predicting no change", "least_change_taken_as_resolved": "7%"}, "dielectric constant κ": {"bar": "missed, with an error in a change of 37% (45% among films), against a bar of 15% and 90% for predicting no change", "least_change_taken_as_resolved": "57%"}, "Tauc gap": {"bar": "missed, with an error in a change of 23%, against a bar of 9% and 39% for predicting no change", "least_change_taken_as_resolved": "26%"}, "mean bond length": {"bar": "missed, with an error in a change of 2.7% among films, against a bar of 2% and 22% for predicting no change", "least_change_taken_as_resolved": "4%"}, "mean coordination number": {"bar": "missed, with an error in a change of 13% (15% among films), against a bar of 10% and 69% for predicting no change", "least_change_taken_as_resolved": "17%"}}}, "atoms_in_the_cell": {"Nb": 14, "O": 67, "Te": 6, "Ti": 10}, "density_g_per_cm3": 4.572, "youngs_modulus_gpa": 85.062, "mean_coordination": 5.3, "mean_bond_length_angstrom": 1.954, "formation_energy_ev_per_atom": -2.661, "bulk_modulus_gpa": 63.988, "shear_modulus_gpa": 33.268, "failures": [], "structure_from_the_learned_potential": {"cubic_cell_side_angstrom": 10.963, "positions_angstrom": {"Nb": [[4.831, 4.574, 6.384], [9.47, 6.86, 6.267], [5.62, 5.297, 9.96], [1.365, 5.059, 7.238], [1.984, 6.149, 10.379], [10.302, 8.014, 1.272], [8.637, 1.502, 6.238], [3.339, 8.558, 1.958], [2.91, 10.816, 10.626], [0.427, 2.832, 10.387], [4.525, 1.365, 8.273], [1.479, 1.437, 5.941], [9.319, 9.4, 4.256], [6.25, 7.912, 6.32]], "O": [[8.698, 7.31, 0.377], [2.363, 5.838, 3.874], [8.869, 8.907, 2.516], [5.732, 7.373, 10.21], [6.332, 5.21, 3.327], [8.163, 8.345, 5.462], [0.091, 9.732, 1.191], [4.467, 2.951, 7.141], [10.66, 1.494, 6.261], [5.193, 3.826, 10.886], [4.638, 7.594, 2.821], [2.445, 10.702, 1.74], [0.421, 6.021, 5.867], [6.647, 5.737, 0.697], [7.01, 9.339, 7.99], [5.318, 6.562, 5.44], [2.657, 7.244, 0.871], [6.049, 2.436, 2.607], [7.073, 9.372, 10.504], [0.103, 3.996, 3.48], [8.299, 4.156, 2.428], [5.688, 9.394, 5.237], [8.164, 2.846, 7.538], [0.884, 9.445, 7.469], [10.645, 2.931, 1.121], [4.241, 9.666, 0.67], [1.918, 9.523, 9.853], [4.347, 4.796, 2.032], [1.708, 1.692, 3.936], [1.375, 4.566, 0.038], [3.555, 1.524, 9.951], [1.695, 3.517, 5.678], [8.738, 0.24, 7.591], [8.776, 0.036, 4.889], [9.772, 2.721, 9.594], [7.594, 6.648, 7.073], [4.413, 10.369, 9.203], [3.686, 5.755, 9.793], [1.196, 1.147, 10.705], [6.768, 1.364, 5.658], [3.15, 5.363, 6.983], [6.545, 10.796, 3.239], [7.493, 4.483, 9.443], [0.051, 7.061, 2.598], [8.837, 5.857, 4.663], [4.95, 7.997, 7.708], [9.509, 5.141, 7.286], [5.706, 5.258, 8.028], [8.867, 2.931, 4.622], [2.408, 7.86, 5.742], [4.765, 0.208, 6.809], [4.227, 4.226, 4.646], [2.062, 8.593, 3.308], [9.947, 9.563, 9.686], [2.215, 10.632, 5.439], [0.339, 7.409, 10.657], [10.592, 8.139, 5.059], [1.093, 3.768, 8.527], [2.41, 1.364, 7.502], [1.348, 6.569, 8.563], [6.174, 1.807, 8.923], [9.969, 7.741, 7.844], [8.801, 1.324, 2.36], [0.06, 10.357, 3.757], [7.358, 2.789, 0.468], [8.222, 0.722, 10.172], [6.776, 4.322, 5.916]], "Te": [[0.65, 0.31, 2.233], [2.654, 9.386, 6.808], [1.938, 3.739, 3.715], [5.435, 0.308, 4.85], [7.027, 1.02, 1.729], [6.921, 7.79, 0.781]], "Ti": [[9.605, 3.025, 2.722], [7.767, 4.724, 7.618], [0.23, 8.516, 8.953], [8.361, 10.243, 9.149], [1.288, 7.263, 4.368], [6.166, 4.1, 1.667], [7.821, 4.499, 4.327], [4.547, 5.746, 3.484], [5.639, 9.008, 9.115], [7.85, 2.479, 9.704]]}}, "structure_relaxed_by_dft": {"cubic_cell_side_angstrom": 10.952, "positions_angstrom": {"Nb": [[4.824, 4.566, 6.359], [9.469, 6.868, 6.271], [5.607, 5.297, 9.939], [1.358, 5.06, 7.212], [1.975, 6.133, 10.347], [10.287, 8.0, 1.253], [8.632, 1.506, 6.223], [3.325, 8.557, 1.938], [2.904, 10.803, 10.615], [0.451, 2.834, 10.397], [4.522, 1.369, 8.264], [1.472, 1.442, 5.927], [9.301, 9.392, 4.241], [6.251, 7.91, 6.328]], "O": [[8.681, 7.293, 0.359], [2.335, 5.796, 3.85], [8.858, 8.911, 2.493], [5.75, 7.352, 10.214], [6.33, 5.208, 3.301], [8.142, 8.345, 5.453], [0.14, 9.687, 1.224], [4.478, 2.933, 7.105], [10.638, 1.51, 6.273], [5.196, 3.812, 10.862], [4.632, 7.588, 2.794], [2.466, 10.681, 1.758], [0.405, 6.017, 5.843], [6.663, 5.71, 0.689], [6.984, 9.358, 7.994], [5.33, 6.569, 5.43], [2.634, 7.249, 0.836], [6.079, 2.446, 2.631], [7.068, 9.339, 10.509], [0.08, 4.024, 3.521], [8.321, 4.155, 2.422], [5.671, 9.399, 5.252], [8.166, 2.845, 7.562], [0.885, 9.456, 7.445], [10.682, 2.892, 1.16], [4.249, 9.644, 0.642], [1.902, 9.502, 9.845], [4.341, 4.798, 2.004], [1.63, 1.67, 3.898], [1.36, 4.568, 0.077], [3.579, 1.529, 9.952], [1.711, 3.504, 5.636], [8.731, 0.246, 7.604], [8.762, 0.033, 4.916], [9.776, 2.72, 9.619], [7.589, 6.646, 7.086], [4.367, 10.351, 9.173], [3.684, 5.741, 9.771], [1.223, 1.144, 10.692], [6.747, 1.359, 5.684], [3.148, 5.362, 6.968], [6.548, 10.819, 3.27], [7.508, 4.479, 9.447], [0.028, 7.041, 2.6], [8.815, 5.861, 4.658], [4.961, 7.955, 7.741], [9.534, 5.145, 7.299], [5.711, 5.216, 8.023], [8.844, 2.923, 4.635], [2.364, 7.858, 5.703], [4.749, 0.189, 6.802], [4.22, 4.23, 4.622], [2.038, 8.571, 3.282], [9.944, 9.561, 9.722], [2.212, 10.627, 5.416], [0.322, 7.393, 10.625], [10.57, 8.133, 5.051], [1.103, 3.804, 8.54], [2.403, 1.371, 7.488], [1.345, 6.582, 8.536], [6.174, 1.804, 8.917], [9.954, 7.775, 7.828], [8.791, 1.313, 2.368], [0.047, 10.336, 3.75], [7.347, 2.779, 0.484], [8.202, 0.717, 10.189], [6.775, 4.321, 5.911]], "Te": [[0.669, 0.306, 2.25], [2.636, 9.369, 6.768], [1.912, 3.747, 3.669], [5.419, 0.314, 4.863], [7.024, 1.023, 1.742], [6.922, 7.775, 0.797]], "Ti": [[9.608, 3.011, 2.73], [7.783, 4.719, 7.627], [0.246, 8.537, 8.959], [8.361, 10.242, 9.15], [1.245, 7.248, 4.316], [6.175, 4.085, 1.637], [7.806, 4.5, 4.322], [4.552, 5.75, 3.451], [5.622, 9.004, 9.126], [7.859, 2.479, 9.682]]}}, "run_times": ["melt and quench on the learned potential PET-MAD-S 1.6 (with VASP's single points, to correct its pressure), 6 runs (97 to 104 atoms): 7,388 to 17,215 s each on 4 vCPUs (AMD EPYC).", "r²SCAN+rVV10 relaxation in VASP, 6 runs (97 to 104 atoms): 583 to 4,071 s each on 16 vCPUs (AMD EPYC, Intel Xeon).", "r²SCAN response to a field in VASP, 4 runs (97 to 104 atoms): 2,131 to 4,624 s each on 16 vCPUs (AMD EPYC).", "r²SCAN+rVV10 force constants in VASP, 4 runs (97 to 104 atoms): 590 to 1,113 s each on 16 vCPUs (AMD EPYC, Intel Xeon).", "r²SCAN+rVV10 elastic constants in VASP, 6 runs (97 to 104 atoms): 999 to 2,283 s each on 16 vCPUs (AMD EPYC, Intel Xeon).", "HSE06 levels in VASP, 4 runs (97 to 104 atoms): 228 to 424 s each on 16 vCPUs (AMD EPYC, Intel Xeon).", "r²SCAN optical spectrum in VASP, 4 runs (97 to 104 atoms): 724 to 1,041 s each on 16 vCPUs (AMD EPYC, Intel Xeon).", "r²SCAN response to a field in VASP (again, by damped steps, as the Born charges had missed their sum rule) (100 atoms): 7,016 s on 16 vCPUs (AMD EPYC)."]}